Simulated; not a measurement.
{"formula": "UAuSb2", "space_group": "P4/nmm", "property": "Mössbauer parameters", "of": {"nucleus": "197Au"}, "method": {"name": "r²SCAN", "program": "dft", "known_error": "Those of linear gold(I) were 11 to 38% too small, and those of square-planar gold(III) up to 1.9 mm/s off, most of all where the measured one is near zero. These runs use the DFT code's usual PAW data, as the ground state did."}, "notes": ["The hyperfine field rests on the calculated magnetic order, leaves out its orbital and dipolar parts, which can be as large, and isn't given as a value. It has hardly been tested at this nucleus, and may be several times off.", "Spin–orbit coupling is left out, which can move the gradients at and beside U, Au and Sb. In our tests it moved some heavy elements' by next to nothing, and Bi's in Bi₂Se₃ by over half.", "The gradients are those of the magnetic state, whose order, uneven filling of the orbitals or slight distortion can give a site a gradient or an asymmetry that the structure's symmetry forbids.", "The remaining notes are on the crystal's structure and ground state.", "A partly filled 5f shell has several states in r²SCAN, and a calculation can end in one that is up to 0.1 eV per atom above the lowest, with another gap and another ranking of the magnetic orders. In our tests, r²SCAN's volumes for metals with moments on uranium ran from 4% too small to 7% too large.", "DFT can miss strong correlation in the 5f bands of uranium, so the real states at the Fermi level may be quite different.", "r²SCAN can give a metal moments that are too large, or that the real one lacks, and can choose the wrong order."], "caution": "The crystal's structure or ground state is in some doubt; see the notes after the results.", "structure": {"origin_choice": 2, "cell": {"a": 4.416, "c": 10.145}, "sites": [["U", "2c", 0.25, 0.25, 0.2567], ["Au", "2a", 0.75, 0.25, 0], ["Sb", "2b", 0.75, 0.25, 0.5], ["Sb", "2c", 0.25, 0.25, 0.8172]], "relaxed_in": "r²SCAN", "starting_structure": "a calculated one from the Materials Project"}, "values": {"sites": {"Au": {"isomer_shift_mm_per_s": null, "quadrupole_splitting_mm_per_s": -0.5, "Vzz_1e21_V_per_m2": -4.65, "asymmetry": 0.26, "Vzz_axis": "at 42° to its shortest bond (to Sb)", "contact_hyperfine_field_T": null}}}, "ground_state": {"method": "r²SCAN", "program": "dft", "energy_above_hull_meV_per_atom": 0, "magnetic_order": "ferromagnetic", "kind_of_order_is_decided_in_this_method": false}, "notes_on_the_results": {"notes": ["The parameters are for atoms at rest. Velocities are for the γ ray of 77.3 keV. The splitting has the sign of eQVzz, for the ground level's tabulated quadrupole moment Q of +547 mb (Stone, IAEA, INDC(NDS)-0833, 2021).", "At Au the isomer shift comes out as +0.88 mm/s.", "At Au the calculation gives a contact hyperfine field of +35.9 T, counted as positive along the crystal's net spin moment.", "By Löwdin's projections in the DFT code, Au's d orbitals hold 9.68 electrons, and dxy + dx²−y² − (dxz + dyz)/2 − dz² is +0.05, with z along the axis of Vzz. These counts move charge from anions to cations, so they compare only between sites with like neighbours, and to about 0.03 electron. A positive imbalance makes Vzz more positive, but uneven p orbitals, which aren't counted, often outweigh it.", "The isomer shift is against a source in Pt, from the density at the nucleus by a straight line that is fitted to the measured shifts of 12 sites. It misses those by nearly a fifth of their range, so the shift isn't given as a value.", "The remaining notes are on the crystal's structure and ground state.", "One compound that might be among its lowest competing phases, UAu₆ (structure by analogy, space group C2/c, with 14 atoms in its primitive cell), went uncalculated, so the energy above the hull may be too low.", "The ground state's moments on uranium are the spins alone, without the orbital moments that spin–orbit coupling brings. The real moments on uranium, and their order, may be quite different, and in many such metals they vanish.", "The magnetic order is undecided, since an order that lay near or below parallel spins in rougher runs has no final run on this structure.", "A distortion to a lower symmetry strains the crystal by up to 1.3% and shifts atoms by up to 0.07 Å, which is averaged out in the structure that is given."]}, "run_times": {"this_property": ["r²SCAN single point with electric field gradients, 3 runs (16 atoms, 480 k-points, spin-polarised): 3.0 to 6.4 min each on 16 vCPUs (Intel Xeon), summing to 12 min.", "r²SCAN search for the lowest filling of the orbitals with electric field gradients (16 atoms, 480 k-points, spin-polarised): 18 min on 16 vCPUs (Intel Xeon).", "r²SCAN single point with electric field gradients on a coarser k-mesh as a check, 3 runs (16 atoms, 240 k-points, spin-polarised): 3.0 to 5.3 min each on 16 vCPUs (Intel Xeon), summing to 12 min.", "r²SCAN search for the lowest filling of the orbitals with electric field gradients on a coarser k-mesh as a check (16 atoms, 240 k-points, spin-polarised): 6.9 min on 16 vCPUs (Intel Xeon).", "r²SCAN single point (16 atoms, 216 k-points, spin-polarised): 4.8 min on 16 vCPUs (AMD EPYC).", "Together these used 15 vCPU-hours."]}}